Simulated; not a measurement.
{"step": "SiClOCH(CH3)2* → SiOCH(CH3)2* + Cl*", "face": "C54-TiSi₂(111)", "about": "Part of a network of reactions for the thermal atomic layer deposition of TiSi2 on itself. The slab was cut from the crystal at rev-vdW-DF2's lattice (a = 4.805, b = 8.267, c = 8.541 Å), and is 6.9 Å thick, with its lowest 42% of atoms held and Si outermost. In rev-vdW-DF2 it had the lowest surface energy of 26 endings of 9 low-index faces that aren't polar, each in its smallest cell, at chemical potentials midway between those of the film's equilibria with its two neighbouring solids. In rev-vdW-DF2's tests of this slab with Cl, CO and an adatom, a finer k-mesh than the energies' moved an energy of adsorption by up to 0.01 eV (1.1%), a wider cell (where the site was the same) by 0.006 eV (0.5%), and more held layers by 0.04 eV (3.5%), where the percentages are of those energies' mean size. The film is taken to be this form of the crystal, though it may grow in another, or be amorphous.", "method": "Plane-wave PAW DFT in our DFT code. rev-vdW-DF2 made the structures and vibrations, from starts that learned potentials proposed, and r²SCAN+rVV10, optB88-vdW and RPBE are single points on those structures. optB88-vdW is close kin to rev-vdW-DF2, so their agreement shows little, and RPBE has no dispersion, so it binds large fragments too weakly. A star marks what is adsorbed. Each fragment is alone in its cell on a clean face, where a film that grows is crowded and rough. Energies are electronic, with no zero-point energy unless they say so. The slab is Ti24Si48, with its lowest 30 atoms held, in a cell of 1.36 nm² by 25 Å, with a dipole correction. Its k-mesh is 2×2 shifted for structures and 3×3 for energies, which are extrapolated from a Gaussian smearing of 0.2 eV. Each energy had a search for lower electronic states. rev-vdW-DF2's also tested for a magnet, and the other methods have spin only where it found one. Wavenumbers are with the slab held still, so by the reduced mass the stretch of a bond to one of its atoms is too low, by up to about half where that atom is much the lighter. Reactants and products are each at their lowest found, and apart, from runs that aren't among those timed here. Atoms count as bonded within 1.22 times the sum of their covalent radii plus 0.1 Å, and hollows of different stacking aren't told apart.", "search": "The learned potential PET-MAD began 18 scans and 40 guesses with the bonds half made, and refined the lowest, which it also tried at 24 other places. Another learned potential climbed from 32 copies of the lowest tops. DFT tried 5 of the lowest paths, and a lower one may exist. Moves between sites and conformers are taken to be faster than the step. One calculator jumped between all these structures, which is the likely cause of any warning on its trajectory's energy.", "known_errors": ["Against 15 barriers of small molecules on Ru, Rh, Ir and NiAl, derived from measurements (three are those of functionals that match molecular beams, one of them RPBE), the mean absolute error was 0.41 eV (46% of the mean size) in rev-vdW-DF2, 0.50 (55%) in r²SCAN+rVV10, 0.35 (39%) in optB88-vdW and 0.16 (18%) in RPBE. On average rev-vdW-DF2 put the 7 from the gas 0.56 eV (77%) too low, the 5 splittings on the surface 0.29 eV (31%) too low and the 3 recombinations 0.28 eV (22%) too high. In rev-vdW-DF2, 29 differences between them of over 0.2 eV (0.87 on average) were 58% off, and 86% had the right sign. So rev-vdW-DF2 missed our pass mark (0.2 eV and 25%, with differences under 50% off and 85% right in sign). RPBE met it. Trends between faces are barely tested. No measured case had a halogen, a precursor or a large ligand, or was on Mo or a silicide.", "A random 162 steps were searched again on PET-MAD alone, about three times as hard and from another seed. In rev-vdW-DF2 its top was over 0.1 eV lower (about 14% of a typical barrier) in 24, and that much higher in 11. Only 10 of the lower ones were converged saddles that lead to the products, and those were at most 0.5 eV lower.", "As a test of the program alone, VASP made r²SCAN+rVV10 single points on the same structures for 1099 steps of smaller fragments without spin. Its barriers differed from our DFT code's by a mean 0.004 eV (0.6% of their mean size), and by at most 0.03."], "outcome": "The top is a saddle that was converged on DFT's forces, with a negative curvature along its mode. DFT relaxations from its two sides gave the structures before and after it. Those could stop at 0.05 eV/Å, so either may be a shelf and no true minimum.", "top_above_the_reactants_eV": {"rev-vdW-DF2": 0.56, "r²SCAN+rVV10": 0.7, "optB88-vdW": 0.65, "RPBE": 0.79, "range": "0.23 eV, 34% of their mean size (0.14 eV without RPBE)"}, "reaction_energy_eV": {"rev-vdW-DF2": 0.28, "r²SCAN+rVV10": 0.34, "optB88-vdW": 0.39, "RPBE": 0.43, "range": "0.15 eV, 42% of their mean size (0.11 eV without RPBE)", "signs": "agree"}, "rates": {"about": "By transition-state theory, at kT/h over the highest in free energy of the top and the two sides, with no tunnelling, diffusion or count of equivalent paths. Where two fragments meet, a constant is per site, and is to be multiplied by both coverages. The adsorbate's atoms vibrate harmonically on a rigid slab, with imaginary modes and those under 50 cm⁻¹ raised to that, which understates the entropy of what is loosely bound.", "°C": [200, 300, 400], "forward": {"rev-vdW-DF2_zero_point_change_to_the_top_eV": -0.02, "rev-vdW-DF2_prefactor_over_the_top_at_300_°C_per_s": "2.3e+12", "log10_rate_constant_per_s": {"rev-vdW-DF2": [6.6, 7.6, 8.3], "r²SCAN+rVV10": [5.1, 6.4, 7.3], "optB88-vdW": [5.7, 6.9, 7.7], "RPBE": [4.2, 5.7, 6.7], "range": [2.4, 1.9, 1.6], "range_without_RPBE": [1.5, 1.2, 1.0]}}, "backward": {"rev-vdW-DF2_zero_point_change_to_the_top_eV": 0.0, "rev-vdW-DF2_prefactor_over_the_top_at_300_°C_per_s": "3.3e+12", "log10_rate_constant_per_s": {"rev-vdW-DF2": [9.5, 10.1, 10.4], "r²SCAN+rVV10": [8.8, 9.4, 9.9], "optB88-vdW": [9.8, 10.3, 10.6], "RPBE": [8.8, 9.5, 9.9], "range": [1.0, 0.9, 0.7], "range_without_RPBE": [1.0, 0.9, 0.7]}}}, "in_rev-vdW-DF2": {"apart": {"SiClOCH(CH3)2*": "Si to 2 Si and 1 Ti", "SiOCH(CH3)2*": "Si to 3 Si and 2 Ti", "Cl*": "Cl to 1 Si and 1 Ti"}, "along_the_path": {"before": {"eV_against_the_top_on_the_structures_mesh": -0.03, "parting_Si12–Cl13_Å": 2.25, "bonded": "Si to 2 Si and 1 Ti"}, "top": {"eV_against_the_top_on_the_structures_mesh": 0.0, "parting_Si12–Cl13_Å": 2.57, "bonded": "Si to 3 Si and 2 Ti; Cl to 1 Ti"}, "after": {"eV_against_the_top_on_the_structures_mesh": -0.16, "parting_Si12–Cl13_Å": 3.2, "bonded": "Si to 3 Si and 2 Ti; Cl to 1 Si and 1 Ti"}}, "at_the_top": {"bonds_to_the_slab_Å": {"Si12–Si(s)": [2.45, 2.7, 2.86], "Si12–Ti(s)": [2.5, 2.99], "Cl13–Ti(s)": [2.72]}, "own_bonds_Å": {"C1–C5": 1.52, "C5–C7": 1.52, "C5–O11": 1.45, "O11–Si12": 1.64, "Si12–Cl13": 2.57}, "bader_charge_e": -0.52, "bader_charges_e": {"C1": 0.02, "C5": 0.48, "C7": 0.04, "O11": -1.36, "Si12": 0.92, "Cl13": -0.65}, "work_function_eV": {"clean": 4.68, "with_it": 4.34}, "d_band_centre_of_the_bonded_atoms_when_clean_eV": 1.1, "largest_move_of_a_slab_atom_Å": 0.4, "wavenumbers_cm-1": "32i 27 38 61 76 103 120 149 181 211 235 250 279 351 424 454 679 863 906 919 997 1094 1126 1154 1314 1322 1351 1366 1429 1431 1441 1454 2919 2934 2948 3005 3014 3022 3029", "structure_Å": "C1 0.00 0.00 3.72; H2 -0.12 -0.22 4.80; H3 -0.55 -0.77 3.16; H4 1.07 -0.07 3.47; C5 -0.53 1.39 3.42; H6 -1.62 1.43 3.61; C7 0.17 2.48 4.20; H8 0.01 2.34 5.28; H9 1.25 2.46 4.00; H10 -0.21 3.47 3.92; O11 -0.34 1.71 2.02; Si12 -0.83 1.00 0.62; Cl13 -3.12 0.30 1.55; Ti(s) -1.27 1.59 -1.76; Ti(s) 1.68 0.80 -0.99; Si(s) -2.20 -0.76 -0.90; Si(s) 0.58 3.14 -0.64; Si(s) 0.23 -1.15 0.10; Ti(s) -4.21 0.80 -0.89"}}, "run_times": ["a search for a fragment's poses with the learned potential PET-MAD (85 atoms): 487 s on 16 vCPUs (AMD EPYC).", "a search for a step's saddles with the learned potential PET-MAD (85 atoms): 392 s on 16 vCPUs (AMD EPYC).", "rev-vdW-DF2 search for a saddle and its ends in our DFT code, with the learned potential PET-MAD choosing the steps, 2 runs (85 atoms): 444 to 1,066 s each on 16 vCPUs (AMD EPYC, Intel Xeon).", "rev-vdW-DF2 relaxation of a slab in our DFT code (72 atoms): 25 s on 16 vCPUs (AMD EPYC).", "rev-vdW-DF2 single point on a slab in our DFT code, with a search for lower electronic states, 3 runs (72 to 85 atoms): 14 to 272 s each on 16 vCPUs (AMD EPYC).", "r²SCAN+rVV10 single point on a slab in our DFT code, with a search for lower electronic states, 2 runs (72 to 85 atoms): 85 to 143 s each on 16 vCPUs (AMD EPYC).", "optB88-vdW single point on a slab in our DFT code, with a search for lower electronic states, 2 runs (72 to 85 atoms): 27 to 39 s each on 16 vCPUs (AMD EPYC).", "RPBE single point on a slab in our DFT code, with a search for lower electronic states, 2 runs (72 to 85 atoms): 19 to 27 s each on 16 vCPUs (AMD EPYC).", "searches for saddles and their ends with a learned potential, and not DFT (85 atoms): 23 s on one shared H100.", "rev-vdW-DF2 force constants of an adsorbate by finite differences in our DFT code, 3 runs (85 atoms): 347 to 497 s each on 16 vCPUs (AMD EPYC)."]}